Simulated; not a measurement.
{"formula": "RbGdBeF6", "space_group": "P2_1/m", "property": "Mössbauer parameters", "of": {"nucleus": "155Gd"}, "method": {"name": "r²SCAN", "program": "dft", "known_error": "In our tests its isomer shifts missed 17 measured ones by 0.02 mm/s on average, of a range of 0.7."}, "notes": ["The parameters are for atoms at rest. Velocities are for the γ ray of 86.5 keV. The coupling is eQVzz, for the ground level's tabulated quadrupole moment Q of +1270 mb (Stone, IAEA, INDC(NDS)-0833, 2021).", "The isomer shift is against a source in SmPd₃, from the density at the nucleus by a straight line that is fitted to the measured shifts of 17 sites. Thirteen of those sites are in closely related silicides, and none is in an oxide. In our tests on three metals, Vzz was 0.4 to 1.6 times the measured one.", "Spin–orbit coupling is left out, which can move the gradients at and beside Gd. In our tests it moved some heavy elements' by next to nothing, and Bi's in Bi₂Se₃ by over half.", "The gradients are those of the magnetic state, whose order, uneven filling of the orbitals or slight distortion can give a site a gradient or an asymmetry that the structure's symmetry forbids.", "The remaining notes are on the crystal's structure and ground state.", "The gap of a halide in r²SCAN is typically 25 to 35% too narrow, by our tests.", "r²SCAN can choose the wrong magnetic order, or give one to a crystal that really has none."], "caution": "The crystal's structure or ground state is in some doubt; see the notes after the results.", "values": {"sites": {"Gd": {"isomer_shift_mm_per_s": 0.61, "quadrupole_coupling_mm_per_s": 3.47, "Vzz_1e21_V_per_m2": 7.87, "asymmetry": 0.63, "Vzz_axis": "at 48° to its shortest bond (to F)"}}}, "structure": {"cell": {"a": 6.457, "b": 5.927, "c": 7.236, "beta": 113.41}, "sites": [["Rb", "2e", 0.0815, 0.25, 0.218], ["Gd", "2e", 0.3896, 0.25, 0.8195], ["Be", "2e", 0.7673, 0.25, 0.5341], ["F", "2e", 0.5652, 0.25, 0.5949], ["F", "2e", 0.9901, 0.25, 0.7273], ["F", "4f", 0.2372, 0.5391, 0.5945], ["F", "4f", 0.3185, 0.5018, 0.0305]], "relaxed_in": "r²SCAN", "starting_structure": "a guess, made by putting other elements into another crystal's structure, and relaxing or resizing it with learned potentials"}, "ground_state": {"method": "r²SCAN", "program": "dft", "energy_above_hull_meV_per_atom": 0, "magnetic_order": "ferromagnetic", "kind_of_order_is_decided_in_this_method": false}, "notes_on_the_results": {"notes": ["No hyperfine field is given, since in our tests at Eu and Gd its contact part was 3 to 8 times the whole measured field.", "The remaining notes are on the crystal's structure and ground state.", "The magnetic order is undecided, since the lowest states are too close to rank with confidence.", "The gap depends on the order: in r²SCAN and on the same k-points, another state, with opposed spins and no net moment, has a gap that is 0.07 eV wider."]}, "run_times": {"this_property": ["r²SCAN single point with electric field gradients (18 atoms, 150 k-points, spin-polarised): 45 s on 16 vCPUs (Intel Xeon)."]}}